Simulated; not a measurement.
{"formula": "Y3Zn8", "space_group": "Immm", "property": "relaxed structure and formation energy", "method": {"name": "r²SCAN", "program": "dft", "known_error": "On alloys and other crystals with few anions or none in our tests, it missed measured formation enthalpies by 0.05 eV per atom and volumes by 1.5% on average. Its competing phases and elements may have used any of our builds. Put on one zero, their energies agreed within 0.13 meV per atom in nine of ten, but about one magnetic run in fifty ended in another state."}, "notes": ["A learned potential took the relaxation's first steps, and DFT finished it. No distortion of lower symmetry was looked for, except any that an order of spins or orbitals brings, so the crystal may be unstable against one.", "The hull is built from a list of measured and predicted phases of these elements, in the same method. Most of those were relaxed by a learned potential and then loosely by DFT, which in a few left the potential's cell as it was.", "In our tests the cohesive energies of 22 transition metals missed by 0.4 eV per atom on average, and a compound carries its elements' errors in proportion.", "The states at the Fermi level are averaged over about 0.1 eV.", "A label such as Y1 counts that element's sites, in the structure's order.", "The formation energy is relative to hcp Y (ferromagnetic in r²SCAN, unlike the real metal; the moments lower that metal by about 40 meV per Y atom) and hcp Zn.", "Our list of phases has no other structure of this formula, so none was compared."], "values": {"formation_energy_eV_per_atom": -0.397, "energy_above_hull_meV_per_atom": 23, "cohesive_energy_eV_per_atom": 2.59, "band_gap_eV": 0.0, "states_at_fermi_level_per_eV_per_atom": 0.55, "unenhanced_sommerfeld_coefficient_mJ_per_K2_per_mol_of_atoms": 1.3, "density_g_per_cm3": 6.29, "volume_Å3_per_atom": 18.96, "magnetic_order": "none", "dimensions_of_bonding": 3, "is_polar": false, "nearest_neighbours_Å": {"Zn–Zn": 2.49, "Y–Zn": 3.05}, "neighbours": {"Y1": "12 Zn (8 at 3.10 and 4 at 3.11 Å) and 2 Y at 3.66 Å", "Y2": "12 Zn at 3.05 to 3.18 Å and 2 Y at 3.66 Å [2 more Zn at 3.63 Å]", "Zn1": "8 Zn (2 at 2.54, 2 at 2.60 and 4 at 2.85 Å) and 2 Y at 3.18 Å", "Zn2": "3 Zn (2 at 2.49 and 1 at 2.55 Å) and 6 Y (4 at 3.10 and 2 at 3.16 Å)", "Zn3": "3 Zn at 2.49 Å and 6 Y (2 at 3.11 and 4 at 3.13 Å)", "Zn4": "5 Zn (1 at 2.49, 2 at 2.54 and 2 at 2.60 Å) and 4 Y at 3.05 Å"}, "lowest_mixture_of_other_formulas": [{"formula": "YZn3", "space_group": "Pnma", "share_of_atoms": 0.727, "formation_energy_eV_per_atom": -0.407, "structure_is_from": "the Materials Project"}, {"formula": "YZn2", "space_group": "Imma", "share_of_atoms": 0.273, "formation_energy_eV_per_atom": -0.453, "structure_is_by_analogy": true}], "energy_above_that_mixture_meV_per_atom": 23}, "structure": {"cell": {"a": 3.658, "b": 4.312, "c": 26.441}, "sites": [["Y", "2a", 0, 0, 0], ["Y", "4j", 0.5, 0, 0.3543], ["Zn", "4i", 0, 0, 0.256], ["Zn", "4i", 0, 0, 0.4518], ["Zn", "4j", 0.5, 0, 0.0951], ["Zn", "4j", 0.5, 0, 0.1892]], "relaxed_in": "r²SCAN", "before_relaxation": {"source": "a calculated one from the Alexandria database", "space_group": "Immm", "cell": {"a": 3.592, "b": 4.417, "c": 26.928}, "sites": [["Y", "2a", 0, 0, 0], ["Y", "4j", 0.5, 0, 0.3555], ["Zn", "4i", 0, 0, 0.2581], ["Zn", "4i", 0, 0, 0.4522], ["Zn", "4j", 0.5, 0, 0.0942], ["Zn", "4j", 0.5, 0, 0.188]]}}, "notes_on_the_results": {"notes": ["The relaxed crystal is itself among the listed phases, one from Alexandria.", "No lower state came from starting with parallel or opposed spins."]}, "run_times": {"relaxation_and_ground_state": ["The learned potential PET-MAD, first guess at the structure, which DFT may not use (11 atoms): 15 s on 4 vCPUs (AMD EPYC).", "r²SCAN single point, 7 runs (11 atoms): from 9 s (160 k-points, light settings) to 25 s (160 k-points, spin-polarised, light settings) on 4 vCPUs (AMD EPYC), summing to 1.9 min.", "r²SCAN single point, 6 runs: from 9 s (11 atoms, 480 k-points) to 29 s (22 atoms, 100 k-points, spin-polarised, light settings) on 16 vCPUs (AMD EPYC), summing to 99 s.", "r²SCAN relaxation (11 atoms, 200 k-points, 5 steps): 11 s on 16 vCPUs (AMD EPYC).", "r²SCAN single point with band energies (11 atoms, 256 k-points, bands at 197 k-points): 13 s on 16 vCPUs (AMD EPYC).", "Together these used 42 vCPU-minutes."]}}